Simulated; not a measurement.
{"series": "Permittivity and gap: Ruddlesden–Popper Srₙ₊₁TiₙO₃ₙ₊₁, as a (001) film at −3% biaxial strain", "what_changes": "n", "about": "These values are gathered from the members' own records, and the series may have further members that aren't given here. A pair of members is compared in the methods that have both. The methods disagree on it if two put it in opposite orders, each by more than any stated margin, and it's otherwise too close to tell if one is within that margin. Signs are counted likewise. A percentage is null where the mean size is within the margin. Agreement between methods doesn't show that they're right.", "quantities": [{"quantity": "1000 over the static permittivity normal to the film", "methods_and_checks": [{"for": ["1", "2", "3", "4"], "about": "DFT in VASP at 0 K, in small ordered cells, from structures that the learned potential PET-MAD proposed. Each functional has its own relaxations. A ferroelectric cell's permittivity is that of one frozen domain. So a dopant or strain that makes it more polar can lower it here, and yet raise it at room temperature, by bringing the Curie point nearer. No such permittivity has a check against measurements. Of the checks against measurements that bear on such cells, r²SCAN+rVV10 passed 2 and missed 3, as the members' records say."}, {"for": ["∞, the perovskite"], "about": "DFT in VASP at 0 K, in small ordered cells, from structures that the learned potential PET-MAD proposed. Each functional has its own relaxations. A ferroelectric cell's permittivity is that of one frozen domain. So a dopant or strain that makes it more polar can lower it here, and yet raise it at room temperature, by bringing the Curie point nearer. No such permittivity has a check against measurements. Of the checks against measurements that bear on such cells, r²SCAN+rVV10 passed 2 and missed 3, as the members' records say. Undoped SrTiO₃ is slightly ferroelectric here in r²SCAN+rVV10 and PBEsol, but not in the LDA, so a change that undoes this can raise its permittivity. The real crystal isn't polar even when cold, because of its ions' quantum motion, which is left out here."}], "members": [{"member": "1", "r²SCAN+rVV10": 42.7, "PBEsol": 41.2, "LDA": 45.1}, {"member": "2", "r²SCAN+rVV10": 25.9, "PBEsol": 24.8, "LDA": 28.6}, {"member": "3", "note": "Its own record lists a doubt.", "r²SCAN+rVV10": 15.8, "PBEsol": 14.7, "LDA": 18.4}, {"member": "4", "r²SCAN+rVV10": 9.7, "PBEsol": 8.5, "LDA": 12.2}, {"member": "∞, the perovskite", "note": "By formal charges, its ions' shifts give a polarisation in µC/cm² of 20.6 in r²SCAN+rVV10, 21 in PBEsol and 17 in the LDA. Its own record lists a doubt.", "r²SCAN+rVV10": 27.1, "PBEsol": 27.2, "LDA": 20.9}], "agreement": {"margin": 0.5, "all methods": {"on_each_member's_sign": {"agree": 5, "disagree": 0}, "on_each_pair's_order": {"agree": 9, "disagree": 1}}, "PBEsol against r²SCAN+rVV10": {"on_each_member's_sign": {"agree": 5, "disagree": 0}, "on_each_pair's_order": {"agree": 10, "disagree": 0}, "mean_difference": -0.96, "mean_absolute_difference_as_percent_of_the_mean_size": 4.1, "mean_absolute_difference_in_changes_between_members_as_percent_of_their_mean_size": 4.3}, "LDA against r²SCAN+rVV10": {"on_each_member's_sign": {"agree": 5, "disagree": 0}, "on_each_pair's_order": {"agree": 9, "disagree": 1}, "mean_difference": 0.8, "mean_absolute_difference_as_percent_of_the_mean_size": 13.5, "mean_absolute_difference_in_changes_between_members_as_percent_of_their_mean_size": 23.3}}}, {"quantity": "1000 over the mean static permittivity", "methods_and_checks": [{"for": ["1", "2", "3", "4"], "about": "DFT in VASP at 0 K, in small ordered cells, from structures that the learned potential PET-MAD proposed. Each functional has its own relaxations. A ferroelectric cell's permittivity is that of one frozen domain. So a dopant or strain that makes it more polar can lower it here, and yet raise it at room temperature, by bringing the Curie point nearer. No such permittivity has a check against measurements. Of the checks against measurements that bear on such cells, r²SCAN+rVV10 passed 2 and missed 3, as the members' records say."}, {"for": ["∞, the perovskite"], "about": "DFT in VASP at 0 K, in small ordered cells, from structures that the learned potential PET-MAD proposed. Each functional has its own relaxations. A ferroelectric cell's permittivity is that of one frozen domain. So a dopant or strain that makes it more polar can lower it here, and yet raise it at room temperature, by bringing the Curie point nearer. No such permittivity has a check against measurements. Of the checks against measurements that bear on such cells, r²SCAN+rVV10 passed 2 and missed 3, as the members' records say. Undoped SrTiO₃ is slightly ferroelectric here in r²SCAN+rVV10 and PBEsol, but not in the LDA, so a change that undoes this can raise its permittivity. The real crystal isn't polar even when cold, because of its ions' quantum motion, which is left out here."}], "members": [{"member": "1", "r²SCAN+rVV10": 29.7, "PBEsol": 26.0, "LDA": 28.7}, {"member": "2", "r²SCAN+rVV10": 20.4, "PBEsol": 18.0, "LDA": 20.9}, {"member": "3", "note": "Its own record lists a doubt.", "r²SCAN+rVV10": 15.8, "PBEsol": 14.1, "LDA": 17.3}, {"member": "4", "r²SCAN+rVV10": 12.5, "PBEsol": 11.0, "LDA": 14.4}, {"member": "∞, the perovskite", "note": "By formal charges, its ions' shifts give a polarisation in µC/cm² of 20.6 in r²SCAN+rVV10, 21 in PBEsol and 17 in the LDA. Its own record lists a doubt.", "r²SCAN+rVV10": 16.8, "PBEsol": 15.1, "LDA": 16.4}], "agreement": {"margin": 0.4, "all methods": {"on_each_member's_sign": {"agree": 5, "disagree": 0}, "on_each_pair's_order": {"agree": 9, "disagree": 1}}, "PBEsol against r²SCAN+rVV10": {"on_each_member's_sign": {"agree": 5, "disagree": 0}, "on_each_pair's_order": {"agree": 10, "disagree": 0}, "mean_difference": -2.2, "mean_absolute_difference_as_percent_of_the_mean_size": 11.6, "mean_absolute_difference_in_changes_between_members_as_percent_of_their_mean_size": 13.1}, "LDA against r²SCAN+rVV10": {"on_each_member's_sign": {"agree": 5, "disagree": 0}, "on_each_pair's_order": {"agree": 9, "disagree": 1}, "mean_difference": 0.5, "mean_absolute_difference_as_percent_of_the_mean_size": 5.6, "mean_absolute_difference_in_changes_between_members_as_percent_of_their_mean_size": 19.7}}}, {"quantity": "the permittivity between fields of ±1 MV/cm normal to the film", "methods_and_checks": ["DFT in VASP at 0 K, in small ordered cells, from structures that the learned potential PET-MAD proposed. Each functional has its own relaxations. Of the checks against measurements that bear on such cells, r²SCAN+rVV10 passed none and missed 1, as the members' records say."], "members": [{"member": "1", "r²SCAN+rVV10": 23.4, "PBEsol": 24.2, "LDA": 22.2}, {"member": "2", "r²SCAN+rVV10": 38.5, "PBEsol": 40.5, "LDA": 35.1}, {"member": "3", "note": "Its own record lists a doubt.", "r²SCAN+rVV10": 62.3, "PBEsol": 66.1, "LDA": 53.8}, {"member": "4", "r²SCAN+rVV10": 95.2, "PBEsol": 105.0, "LDA": 78.9}, {"member": "∞, the perovskite", "note": "Its own record lists a doubt.", "r²SCAN+rVV10": 37.4, "PBEsol": 36.8, "LDA": 50.6}], "agreement": {"margin": 2.4, "all methods": {"on_each_member's_sign": {"agree": 5, "disagree": 0}, "on_each_pair's_order": {"agree": 9, "disagree": 1}}, "PBEsol against r²SCAN+rVV10": {"on_each_member's_sign": {"agree": 5, "disagree": 0}, "on_each_pair's_order": {"agree": 9, "disagree": 0, "too_close_to_tell": 1}, "mean_difference": 3.16, "mean_absolute_difference_as_percent_of_the_mean_size": 6.6, "mean_absolute_difference_in_changes_between_members_as_percent_of_their_mean_size": 14.1}, "LDA against r²SCAN+rVV10": {"on_each_member's_sign": {"agree": 5, "disagree": 0}, "on_each_pair's_order": {"agree": 9, "disagree": 0, "too_close_to_tell": 1}, "mean_difference": -3.24, "mean_absolute_difference_as_percent_of_the_mean_size": 16.6, "mean_absolute_difference_in_changes_between_members_as_percent_of_their_mean_size": 39.3}}}, {"quantity": "the gap, in eV", "methods_and_checks": ["DFT in VASP at 0 K, in small ordered cells, from structures that the learned potential PET-MAD proposed. Each functional has its own relaxations, but for the hybrids and any G₀W₀, which are on the r²SCAN+rVV10 structures. Of the checks against measurements that bear on such cells, HSE06 passed 1 and missed none, as the members' records say."], "members": [{"member": "1", "r²SCAN+rVV10": 2.72, "PBEsol": 2.32, "LDA": 2.35, "HSE06": 3.84, "dielectric-dependent hybrid": 4.09}, {"member": "2", "r²SCAN+rVV10": 2.7, "PBEsol": 2.31, "LDA": 2.34, "HSE06": 3.85, "dielectric-dependent hybrid": 3.96}, {"member": "3", "note": "Its own record lists a doubt.", "r²SCAN+rVV10": 2.63, "PBEsol": 2.25, "LDA": 2.29, "HSE06": 3.78, "dielectric-dependent hybrid": 3.83}, {"member": "4", "r²SCAN+rVV10": 2.56, "PBEsol": 2.2, "LDA": 2.25, "HSE06": 3.72, "dielectric-dependent hybrid": 3.73}, {"member": "∞, the perovskite", "note": "Its own record lists a doubt.", "r²SCAN+rVV10": 2.67, "PBEsol": 2.29, "LDA": 2.33, "HSE06": 3.83, "dielectric-dependent hybrid": 3.81}], "agreement": {"margin": 0.02, "all methods": {"on_each_member's_sign": {"agree": 5, "disagree": 0}, "on_each_pair's_order": {"agree": 6, "disagree": 0, "too_close_to_tell": 4}}, "PBEsol against r²SCAN+rVV10": {"on_each_member's_sign": {"agree": 5, "disagree": 0}, "on_each_pair's_order": {"agree": 8, "disagree": 0, "too_close_to_tell": 2}, "mean_difference": -0.382, "mean_absolute_difference_as_percent_of_the_mean_size": 14.4, "mean_absolute_difference_in_changes_between_members_as_percent_of_their_mean_size": 23.1}, "LDA against r²SCAN+rVV10": {"on_each_member's_sign": {"agree": 5, "disagree": 0}, "on_each_pair's_order": {"agree": 7, "disagree": 0, "too_close_to_tell": 3}, "mean_difference": -0.344, "mean_absolute_difference_as_percent_of_the_mean_size": 13.0, "mean_absolute_difference_in_changes_between_members_as_percent_of_their_mean_size": 35.9}, "HSE06 against r²SCAN+rVV10": {"on_each_member's_sign": {"agree": 5, "disagree": 0}, "on_each_pair's_order": {"agree": 7, "disagree": 0, "too_close_to_tell": 3}, "mean_difference": 1.15, "mean_absolute_difference_as_percent_of_the_mean_size": 43.2, "mean_absolute_difference_in_changes_between_members_as_percent_of_their_mean_size": 23.1}, "dielectric-dependent hybrid against r²SCAN+rVV10": {"on_each_member's_sign": {"agree": 5, "disagree": 0}, "on_each_pair's_order": {"agree": 8, "disagree": 0, "too_close_to_tell": 2}, "mean_difference": 1.23, "mean_absolute_difference_as_percent_of_the_mean_size": 46.2, "mean_absolute_difference_in_changes_between_members_as_percent_of_their_mean_size": 141.0}}}]}